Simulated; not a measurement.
{"formula": "Mg2HgCdS4", "space_group": "I-42m", "property": "point defect", "of": {"defect": "Mg vacancy"}, "method": {"name": "r²SCAN supercell at one k-point, searched from several starting structures in PBEsol, corrected for its size, and set against HSE06's band edges", "program": "VASP 6.6.1, with our DFT code for the band edges and the permittivity, and pydefect 0.10.1 for the correction", "known_error": "This sort of defect wasn't checked systematically, but donors' levels deeper than 0.1 eV were 0.4 eV from measured ones on average, and anion vacancies' 0.6 eV, and localised holes were up to 0.8 eV too deep; formation energies were 0.5 eV off for Schottky and Frenkel pairs, nearly all in halides, and a like calculation of neutral oxygen vacancies was 0.8 eV off."}, "notes": ["Charges from +4 to −2 were calculated, in a supercell of 48 atoms whose images lie 10.8 Å apart. There, at one mean-value k-point, away from Γ, VASP relaxed 40 defect structures with PBEsol, and then, with r²SCAN, the best at each charge that the defect held. A relaxation stops, often at its first step in the second functional, once it is predicted to gain under 4 meV more in the first or 8 meV in the second, and that gain is counted. One that runs out of steps may have up to 50 meV left. The size correction (after Kumagai and Oba) uses a static permittivity of 8.8 to 9.6 by axis.", "The remaining notes are on the crystal's structure and ground state.", "The gap in r²SCAN is typically 20 to 30% too narrow, by our tests."], "caution": "Some of these results are doubtful; see the notes after them.", "values": {"host_band_gap_eV": 2.58, "stable_charges": [4, 3, 2, 0, -1, -2], "further_charges_may_be_stable": true, "transition_levels": [{"charges": "+4/+3", "above_valence_band_eV": 0.1, "below_conduction_band_eV": 2.48}, {"charges": "+3/+2", "above_valence_band_eV": 0.14, "below_conduction_band_eV": 2.45}, {"charges": "+2/0", "above_valence_band_eV": 0.95, "below_conduction_band_eV": 1.63}, {"charges": "0/-1", "above_valence_band_eV": null, "below_conduction_band_eV": null}, {"charges": "-1/-2", "above_valence_band_eV": 1.46, "below_conduction_band_eV": 1.13, "kind": "hole localised at the defect"}], "formation_energy_with_fermi_level_at_valence_band_top_eV": {"+4": 0.3, "+3": 0.4, "+2": 0.54, "0": 2.44, "-1": 3.44, "-2": 4.89}, "formation_energy_with_fermi_level_in_mid_gap_eV": 2.14, "growth_for_these_energies": {"favours_the_defect": "most", "chemical_potentials_from_elements_at_0_K_eV": {"Mg": -3.35}, "in_equilibrium_with": ["the phases into which the crystal would decompose, in its place", "elemental S", "solid MgS from the Materials Project"]}, "opposite_growth": {"chemical_potentials_from_elements_at_0_K_eV": {"Mg": -2.87}, "in_equilibrium_with": ["the phases into which the crystal would decompose, in its place", "elemental Hg", "solid HgS from the Materials Project", "solid MgS from the Materials Project"], "adds_to_formation_energy_eV": 0.48}, "unpaired_electrons": {"+4": 0, "+3": 1, "+2": 0, "0": 0, "-1": 1, "-2": 0}, "capture_of_a_carrier": {"charge_before": -1, "captures": "electron", "zero_phonon_line_eV": 1.13, "relaxation_energy_eV": 0.7, "mean_phonon_energy_meV": 22, "huang_rhys_factor": 31.1, "classical_barrier_to_nonradiative_capture_eV": 0.07, "emission_peak_if_radiative_eV": null, "emission_width_at_300_K_eV": null}}, "structure": {"cell": {"a": 5.799, "c": 11.475}, "sites": [["Mg", "4d", 0, 0.5, 0.25], ["Hg", "2a", 0, 0, 0], ["Cd", "2b", 0, 0, 0.5], ["S", "8i", 0.2479, 0.2479, 0.3673]], "relaxed_in": "r²SCAN", "starting_structure": "a calculated one from the Alexandria database"}, "ground_state": {"method": "r²SCAN", "program": "our DFT code", "energy_above_hull_meV_per_atom": 27, "magnetic_order": "none"}, "notes_on_the_results": {"notes": ["Aligned by the mean electrostatic potential, HSE06's valence-band top lies 0.40 eV below r²SCAN's, and its conduction-band bottom 0.16 eV above r²SCAN's, whose gap is 2.02 eV with the supercell's settings. These values leave out spin–orbit coupling, which hardly changes the ground state's gap. Unless it is said below, a deep level stays put while those edges move, so its depth changes by that edge's shift.", "The level (+2/0) takes more than one electron at once, and there the charge +1 lies at most 0.95 eV higher (which is what a free hole adds to the charge of 0), so the size of any negative U isn't known. The level (0/−1) isn't settled, since if the localised hole comes out too deep, it comes out too near the valence band. The crossing (0/−2) doesn't depend on that, and lies 1.23 eV above the valence-band top. At the level (−1/−2) the hole is localised on a single S (one with 1 Cd, 1 Hg and 1 Mg neighbours). Its energy is taken from the orbital that it empties, in the distorted cell with that orbital filled, since r²SCAN would spread it out, and moves with the valence-band top from r²SCAN to HSE06.", "At a charge of −2, its 4 nearest S (at first 2.45 Å away) move about 0.05 Å inwards. At a charge of 0, its 4 nearest S (at first 2.45 Å away) move by 0.1 to 0.5 Å inwards, and two S have formed a bond of 2.09 Å. At a charge of +2, one S atom nearby moves 2.4 Å, into the empty site, and then has 2 S at 2.09 Å. At a charge of +3, with one unpaired electron and 78% of the atoms' spin on two S, one S atom nearby moves 2.5 Å, into the empty site, and then has 2 S at 2.06 Å. At a charge of +4, one S atom nearby moves 2.3 Å, into the empty site, and then has 2 S at 2.01 to 2.09 Å, while one other S atom moves 1.9 Å towards the site, and 4 atoms have between them formed 3 S–S bonds of 2.01 to 2.10 Å. At a charge of −1 the defect has the localised hole. 76% of its orbital is on one S. The S's bond to Mg, of 2.40 Å, lengthens by 0.09 Å, its bond to Hg, of 2.45 Å, lengthens by 0.18 Å, and its bond to Cd, of 2.48 Å, lengthens by 0.10 Å. The S moves 0.43 Å relative to those neighbours.", "These energies put the crystal 27 meV per atom above its competing phases of other formulas, which is within the functional's error, so it is taken as level with them, which narrows the chemical potentials' range or fixes them.", "At a charge of −1 the defect can capture an electron from the conduction-band bottom, which frees 1.13 eV. The atoms then move, by 7.2 amu^½ Å in mass-weighted distance, and give 0.70 eV to phonons, so the emission peaks at 0.43 eV. Of that relaxation, 0.21 eV is the correction for the cell's size, mostly for the ions' polarisation beyond it. The motion and its forces are only those within the cell. By the forces that set off that motion, the phonons' mean energy is 22 meV, and so the Huang–Rhys factor is 31. That makes the band 0.29 eV wide at half its height in the cold, and 0.46 eV at 300 K. The two states' parabolas cross 0.07 eV up, which is the classical barrier to capture without light. Any error in HSE06's gap passes into these energies. Stiff modes rule the phonons' mean energy, so the Huang–Rhys factor is a lower bound. By these energies so much of what the capture frees goes to phonons that it would hardly give light, so its peak and width are only for information. In our tests in GaN, this method's emission peaks were 0.15 to 0.9 eV too low.", "At a charge of 0 or above, the vacancy's holes can bond the anions around it in many ways. So further starting structures brought those anions together, or moved one towards the empty site. The most promising new structures, if any, were also relaxed in r²SCAN, and count where it finds them clearly lower. A still lower one isn't ruled out. That near the valence-band top, and at so high a charge, (+4/+3) and (+3/+2) may not lie in the gap at all, given the error of the correction for the cell's size.", "These numbers aren't settled, and are only for information. Counted from the valence-band top, the runs put the level (0/−1) at 0.99 eV.", "With the Fermi level less than 0.14 eV below the conduction-band bottom its energy is below zero, so it would form until it had pushed the Fermi level back.", "The size correction reaches 2.3 eV, so the energy at a charge of +4 is less sure. The level (+4/+3) lies inside r²SCAN's own valence band, and would leave the gap if it moved with that edge to HSE06's. The level (+3/+2) lies inside r²SCAN's own valence band, and would leave the gap if it moved with that edge to HSE06's. The charges +3 and −1 are stable by 0.23 eV at most, which is within this method's error, so they may not all be stable. Only the nearest neighbours are listed, so longer bonds may be left out. HSE06 often makes so wide a gap too narrow, by a few tenths of an eV or, in the widest, by over 2 eV, so levels may lie further from one edge or both than is given, and one just inside the true gap may be missed. The edges' error also passes into the formation energies of charged states, and of those with a shallow or localised carrier."]}, "run_times": {"this_property": ["Our DFT code, r²SCAN single point (8 atoms, 75 k-points): 7 s on 4 vCPUs (AMD EPYC).", "Our DFT code, HSE06 single point with band energies (8 atoms, 75 k-points, bands at 1 k-point): 42 s on 16 vCPUs (AMD EPYC).", "Our DFT code, r²SCAN single point with band energies (8 atoms, 5×5×5 k-mesh, bands at 4 k-points): 7 s on 4 vCPUs (AMD EPYC).", "Our DFT code, r²SCAN DFPT Γ-point phonons, permittivity and Born charges with their ground state (8 atoms, 75 k-points, further k-points of its own for the field's response): 22 s on 16 vCPUs (AMD EPYC).", "pydefect, finite-size charge corrections, 46 runs: 2 to 4 s each on 4 vCPUs, summing to 2.0 min.", "Its runs, timed or not, include those on the perfect crystal, and any on an element, but not those behind its hull of competing phases."]}}